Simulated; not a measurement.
{"formula": "SrCdAsI", "space_group": "R-3m", "property": "relaxed structure and formation energy", "method": {"name": "r²SCAN+rVV10", "program": "dft", "known_error": "On layered crystals in our tests, it missed measured formation enthalpies by 0.08 eV per atom and volumes by 1.9% on average. Its competing phases and elements may have used any of our builds. Put on one zero, their energies agreed within 0.13 meV per atom in nine of ten, but about one magnetic run in fifty ended in another state."}, "notes": ["A learned potential took the relaxation's first steps, and DFT finished it. No distortion of lower symmetry was looked for, except any that an order of spins or orbitals brings, so the crystal may be unstable against one.", "The values with spin–orbit coupling rest on a further run, with no atom moved. All the others leave it out.", "The hull is built from a list of measured and predicted phases of these elements, in the same method. Most of those were relaxed by a learned potential and then loosely by DFT, which in a few left the potential's cell as it was.", "Our list of phases has no other structure of this formula, so none was compared.", "With spin–orbit coupling a gap in r²SCAN+rVV10 is usually too narrow, so it needn't be nearer the real one than the gap without."], "caution": "Some of these results are doubtful; see the notes after them.", "structure": {"cell": {"a": 4.51, "c": 43.893}, "sites": [["Sr", "6c", 0, 0, 0.0838], ["Cd", "6c", 0, 0, 0.3111], ["As", "6c", 0, 0, 0.3751], ["I", "6c", 0, 0, 0.2056]], "relaxed_in": "r²SCAN+rVV10", "before_relaxation": {"source": "a calculated one from the Alexandria database", "space_group": "R-3m", "cell": {"a": 4.579, "c": 45.887}, "sites": [["Sr", "6c", 0, 0, 0.0811], ["Cd", "6c", 0, 0, 0.3118], ["As", "6c", 0, 0, 0.3739], ["I", "6c", 0, 0, 0.2104]]}}, "values": {"formation_energy_eV_per_atom": -1.201, "energy_above_hull_meV_per_atom": 18, "cohesive_energy_eV_per_atom": 3.15, "band_gap_eV": 1.08, "gap_is_direct": false, "least_direct_gap_eV": 1.09, "density_g_per_cm3": 5.18, "volume_Å3_per_atom": 32.21, "magnetic_order": "none", "formation_energy_with_spin_orbit_eV_per_atom": -1.193, "band_gap_with_spin_orbit_eV": 0.97, "least_direct_gap_with_spin_orbit_eV": 0.98, "dimensions_of_bonding": 2, "is_polar": false, "nearest_neighbours_Å": {"Cd–As": 2.74, "Sr–As": 3.19, "Sr–I": 3.24}, "neighbours": {"Sr": "3 As at 3.19 Å and 3 I at 3.24 Å [SrAs₃I₃ octahedron]", "Cd": "4 As (3 at 2.74 and 1 at 2.81 Å) and 3 Cd at 3.25 Å [CdAs₄ tetrahedron]", "As": "4 Cd (3 at 2.74 and 1 at 2.81 Å) and 3 Sr at 3.19 Å", "I": "3 Sr at 3.24 Å"}, "shortest_distances_of_other_pairs_Å": {"Sr–Cd": 3.75}, "lowest_mixture_of_other_formulas": [{"formula": "SrCd2As2", "space_group": "P-3m1", "share_of_atoms": 0.625, "formation_energy_eV_per_atom": -0.783, "structure_is_from": "the Materials Project"}, {"formula": "SrI2", "space_group": "Pnma", "share_of_atoms": 0.375, "formation_energy_eV_per_atom": -1.944, "structure_is_from": "the Materials Project"}], "energy_above_that_mixture_meV_per_atom": 18}, "notes_on_the_results": {"notes": ["Through its 3 As and 3 I, Sr shares edges with 6 Sr and 3 Cd, and corners with 6 Cd. Through its 4 As, Cd shares edges with 3 Sr and 3 Cd, and corners with 6 Sr and 6 Cd (Cd–As–Cd 111°).", "The strongest bonds, judged by their lengths, form layers, and the shortest contact between those is I–I at 4.30 Å.", "The formation energy is relative to fcc Sr (ferromagnetic in r²SCAN+rVV10, unlike the real metal; the moments lower that metal by about 8 meV per Sr atom), hcp Cd, grey As and solid I₂.", "No moments survive from a start with parallel spins.", "The band gap is indirect, from Γ to the zone-boundary point k = (0, 0, 1.5). At their nearest, the two edges' k-points lie 0.21 Å⁻¹ apart. The least direct gap lies at Γ. Here k is in the reciprocal axes of the conventional cell.", "At its size, the gap in r²SCAN+rVV10 is typically 20 to 40% too narrow, by our tests, and can be under half the real one."]}, "run_times": {"relaxation_and_ground_state": ["The learned potential PET-MAD, first guess at the structure, which DFT may not use (8 atoms): 11 s on 4 vCPUs (AMD EPYC).", "r²SCAN+rVV10 single point, 2 runs (8 atoms): 7 s (25 k-points) and 10 s (49 k-points, spin-polarised) on 4 vCPUs (Intel Xeon).", "r²SCAN+rVV10 relaxation, 2 runs (8 atoms): 9 s (169 k-points, 2 steps) and 12 s (100 k-points, 6 steps) on 16 vCPUs (Intel Xeon).", "r²SCAN+rVV10 single point with band energies, 2 runs (8 atoms, 49 k-points): 12 s (bands at 7 k-points) and 23 s (bands at 41 k-points) on 4 vCPUs (Intel Xeon).", "r²SCAN+rVV10+SOC single point with band energies (8 atoms, 25 k-points, bands at 6 k-points): 20 s on 4 vCPUs (Intel Xeon).", "r²SCAN+rVV10+SOC single point with band energies (8 atoms, 25 k-points, with a search for the band edges over many further k-points): 11 s on 16 vCPUs (Intel Xeon).", "Together these used 14 vCPU-minutes."]}}